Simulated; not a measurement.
{"formula": "CrRu5", "space_group": "Amm2", "property": "magnetic ground state among collinear orders", "method": {"name": "r²SCAN", "program": "dft", "known_error": "On metals of V to Ni other than oxides and halides in our tests, it told rightly whether a magnet has a net moment or is an antiferromagnet in 82 of 96, made strong magnets' net moments 14% too large on average, and gave moments to 13 of 22 that have no magnetic order. Its competing phases and elements may have used any of our builds. Put on one zero, their energies agreed within 0.13 meV per atom in nine of ten, but about one magnetic run in fifty ended in another state."}, "notes": ["The moments are spins alone, and a site's is that within a sphere whose radius is about 0.4 of its atom's shortest bond.", "A label such as Ru1 counts that element's sites, in the structure's order.", "r²SCAN puts the magnetic metals Cr, Fe and Co too low in energy beside many of their compounds, so one that has been made can seem unstable, most of all where that element is among its competing phases.", "Plain r²SCAN's moments in the antiferromagnetic metals that we tested were about right where the measured ones are large, but 1 to 2 μB too high where those are about 2 μB or less. Plain r²SCAN also gives moments, small or large, to many metals that have no magnetic order."], "caution": "Some of these results are doubtful; see the notes after them.", "values": {"magnetic_order": "antiferromagnetic", "kind_of_order_is_decided_in_this_method": true, "net_moment_μB_per_formula_unit": 0.0, "site_moments_μB": {"Cr": [2.23, -2.23], "Ru1": [0.04, -0.04], "Ru2": [0.04, -0.04]}, "list_of_orders": [{"order": "the ground state's order (spins opposed in all of the Cr–Cr pairs at 2.71 Å, all at 4.24 Å and half at 7.10 Å)", "energy_meV_per_magnetic_atom": -126}, {"order": "spins opposed in half of the Cr–Cr pairs at 2.71 Å, all at 4.24 Å and 3/4 at 7.10 Å", "energy_meV_per_magnetic_atom": -43}, {"order": "spins opposed in none of the Cr–Cr pairs at 2.71 Å, none at 4.24 Å and all at 7.10 Å", "energy_meV_per_magnetic_atom": -21}, {"order": "spins opposed in all of the Cr–Cr pairs at 2.71 Å, none at 4.24 Å and half at 7.10 Å", "energy_meV_per_magnetic_atom": -16.4}, {"order": "parallel spins (1.8 μB on Cr)", "energy_meV_per_magnetic_atom": 0}]}, "structure": {"cell": {"a": 4.254, "b": 2.703, "c": 13.961}, "sites": [["Cr", "2a", 0, 0, 0], ["Ru", "2a", 0, 0, 0.3335], ["Ru", "2a", 0, 0, 0.6659], ["Ru", "2b", 0.5, 0, 0.11], ["Ru", "2b", 0.5, 0, 0.4473], ["Ru", "2b", 0.5, 0, 0.7794]], "relaxed_in": "r²SCAN", "starting_structure": "a calculated one from the Alexandria database"}, "ground_state": {"method": "r²SCAN", "program": "dft", "energy_above_hull_meV_per_atom": 41}, "notes_on_the_results": {"notes": ["By their coarse meshes of k-points, the list's energies can be several meV off.", "Another structure of this formula, one from Alexandria in space group Cm, lies 7 meV per atom below the crystal.", "Spins are opposed in all of the Cr–Cr pairs at 2.70 Å. The spins form alternating (111) layers, 2.3 Å apart.", "This is the lowest state found from 15 collinear starts. The list's distances and energies, per Cr, are from rougher runs with fewer k-points, on the structure relaxed from parallel spins. With the two compared states relaxed and with the full k-points, this state lies 135 meV per Cr below parallel spins. The list leaves out further states, from −3.4 up."]}}